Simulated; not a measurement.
{"formula": "Sc4Ag", "space_group": "I4/mmm", "property": "Bader charges", "method": {"name": "r²SCAN, with Bader's analysis of the density", "program": "our DFT code", "known_error": "In our tests on over 100 crystals, our DFT code's and VASP's mean charges of an element differed by 0.01 e in the median, and by about 0.3 e at most, in perchlorates, where our DFT code's match a calculation with all the electrons."}, "notes": ["A Bader charge is not an oxidation state: in a salt it's usually smaller, and in an alloy it also counts how the atoms share the space.", "Our own script averages the atoms' charges, and gives any maximum of the density on a bond between two like atoms of a non-metal or metalloid to those atoms.", "Electrons between the atoms, as in an electride, count as an atom's unless the density has a maximum there.", "The remaining notes are on the crystal's structure and ground state.", "r²SCAN can give a metal moments that are too large, or that the real one lacks, and can choose the wrong order."], "caution": "Some of these results are doubtful; see the notes after them.", "values": {"mean_charges_e": {"Sc": null, "Ag": -1.74}, "mean_basin_volumes_Å3": {"Sc": 19.9, "Ag": 29.7}, "electrons_outside_the_atoms_per_formula_unit": null}, "structure": {"cell": {"a": 3.353, "c": 20.688}, "sites": [["Sc", "4e", 0, 0, 0.1938], ["Sc", "4e", 0, 0, 0.415], ["Ag", "2a", 0, 0, 0]], "relaxed_in": "r²SCAN", "starting_structure": "a calculated one from the Alexandria database"}, "ground_state": {"method": "r²SCAN", "program": "our DFT code", "energy_above_hull_meV_per_atom": 50, "magnetic_order": "ferromagnetic"}, "notes_on_the_results": {"notes": ["The density has maxima away from the nuclei, whose 0.78 electrons per formula unit belong to no atom.", "Some are so faint that a small change of the density could remove them. Sc has +0.63 e with them and about +0.43 without, so its charge is not settled.", "The basins leave out 6% of the cell, where the density is under 0.001 electrons per bohr³ or belongs to no atom."]}, "run_times": {"this_property": ["Our DFT code, r²SCAN single point with Bader charges (5 atoms, 1,024 k-points, spin-polarised): 61 s on 4 vCPUs (Intel Xeon)."]}}